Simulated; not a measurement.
{"property": "adsorption energy", "adsorbate": "Hf(NEt2)4", "adsorbate_name": "tetrakis(diethylamido)hafnium", "adsorbate_formula": "C16H40HfN4", "surface": "amorphous SiO₂ with 4.1 OH per nm²", "series": ["Adsorption of compounds of Hf on amorphous SiO₂ with 4.1 OH per nm², changing the ligands", "Adsorption of Hf(NEt2)4 on hydroxylated amorphous oxides, changing the oxide", "Adsorption of Hf(NEt2)4 on the metals, nitrides and oxides that meet in selective deposition, changing the surface", "Adsorption of Hf(NEt2)4 on amorphous SiO₂, changing how the surface is ended"], "definition": "The energy of the slab with one adsorbate, less those of the relaxed clean slab and the free adsorbate, so that a negative one means binding. It has no zero-point, thermal or spin–orbit term.", "method": "Plane-wave PAW DFT in our DFT code, with a dipole correction and Gaussian smearing of 0.01 eV, extrapolated to none. r²SCAN+rVV10 relaxed the slabs at a cutoff of 570 eV with the Γ point. rev-vdW-DF2, RPBE-D3, HSE06-D3 and ωB97M-V are self-consistent single points on those structures, at 510 eV (570 for ωB97M-V). D3 is the dftd3 library's, with zero damping for RPBE and Becke–Johnson damping for HSE06. VASP 6.6.1 repeated the main single points at 600 eV, from two starts of the spins and with a free moment. The free adsorbate is in a box, at Γ, relaxed from a conformer that the learned potential OrbMol chose. Our DFT code's cutoffs are the middle of a smooth edge, and its single points have its search for lower electronic states. The slab's runs have no spin, and that with the adsorbate was tested for a magnetic state.", "slab": "The slab was cut from a glass that the learned potential PET-MAD-S 1.6 quenched from the melt, and that r²SCAN+rVV10 relaxed to zero stress. Its lower part is held, and the cut bonds there are capped with H or OH. That potential chose which silanols to condense, and annealed the top, and r²SCAN+rVV10 then chose among several forms. The cell holds 2 copies of that patch, and the counts and areas in its description are for one. Its cell has 120 O, 58 Si and 24 H, and one adsorbate on one side, which is 0.34 per nm².", "search": "The learned potential PET-MAD with D3 and another learned potential proposed poses from 240 starts and 48 further moves. DFT took a few steps in 13 trials, and went on to relax 8. The search was for the whole molecule, and didn't look for its reactions, whose products may lie much lower. Starts were put in contact, so a barrier may lie between the gas and a structure here.", "known_errors": "Against 14 measured energies of small molecules on hydroxylated silica, r²SCAN+rVV10 failed our check. It missed them by 0.51 eV on average (95% of their mean), mostly binding too strongly, and changes between like cases by 0.30 eV (326%). The other methods' errors in the energies were 83% in rev-vdW-DF2, 78% in RPBE-D3, 101% in HSE06-D3 and 93% in ωB97M-V. All but one of those cases set a powder against the best site of a small patch of glass, which has deep hollows and strained Si. They leave out additions across a Si–O bond, by a rule made after the first results. On quartz, the one crystal, r²SCAN+rVV10's error was 5%. None of those adsorbates had Hf. In 76 adsorptions of molecules on silicon and, less often, its oxide and nitride, mostly weak ones, the mean differences from our values corrected to CCSD(T) were 8% (0.05 eV) for r²SCAN+rVV10, 10% for rev-vdW-DF2, 12% for ωB97M-V, 15% for RPBE-D3 and 17% for HSE06-D3. In 70 random cases, two searches that were at least as thorough as this one differed by over 0.05 eV in five (by up to 1.2 eV, or about 50%), and in a sixth only one of them found a minimum with the molecule whole. So a lower structure is missed in a few per cent or more. In 25 cases, 1.3 to 2 times the area moved the energy by 0.02 eV on average (1%), and 0.19 at most. In 27 cases on nine crystalline faces, a slab half as thick again moved it by 0.01 eV on average (1%) and 0.08 at most, but on rutile TiO₂(110) the thickness moved it by up to 0.3 eV (12%). ", "notes": ["This is one patch of 1.5 nm² of one glass, whose sites differ from each other and from other patches'. It has strained small rings, and hollows about 5 Å deep.", "The energies here count from a higher, metastable form."], "adsorption_energy_eV": {"r²SCAN+rVV10": -1.37, "rev-vdW-DF2": -1.15, "RPBE-D3": -1.29, "HSE06-D3": -1.35, "ωB97M-V": -1.36, "r²SCAN+rVV10 in VASP": -1.4}, "agreement": "The 5 functionals agree on the sign. They span 0.22 eV, or 16% of r²SCAN+rVV10's value.", "lower_product_from_another_start": {"about": "So in r²SCAN+rVV10 the whole adsorbate is at best metastable. The barrier to this wasn't calculated and may be high, and other products may lie lower.", "binding": "It has become C16H41HfN4 (with H from the slab, bonded to the surface's O). Within the slab 2 O–H bonds opened and 1 O–H bond formed.", "energy_from_the_same_zero_eV": {"r²SCAN+rVV10": -2.39, "rev-vdW-DF2": -2.11, "RPBE-D3": -2.22, "HSE06-D3": -2.42, "ωB97M-V": -2.54}}, "log10_of_the_desorption_rate_per_s": {"about": "Only an estimate, which takes the binding energy for the barrier. Its prefactor of 1e16 per second is assumed, and could be off by two or three powers of ten. Each 0.1 eV of error in the energy is about another, and r²SCAN+rVV10 mostly binds too strongly, so the true rate is probably higher, and may lie outside the range. A reaction may come first.", "150 °C": {"r²SCAN+rVV10": 0, "range_over_the_functionals": [0, 2]}, "300 °C": {"r²SCAN+rVV10": 4, "range_over_the_functionals": [4, 6]}}, "in_r²SCAN+rVV10": {"geometry": {"about": "A bond here is a distance within 0.4 Å of the sum of two covalent radii, or 0.3 Å with H.", "binding": "No atom of it is within bonding distance of the surface. It accepts 2 hydrogen bonds.", "hydrogen_bonds_ang": [{"surface O–H···N": 1.62}, {"surface O–H···N": 1.85}], "height_of_its_lowest_C_over_the_outermost_O_ang": -0.92, "its_most_changed_bonds_free_and_adsorbed_ang": {"Hf–N": [[2.036, 2.095], [2.051, 2.095], [2.04, 2.026], [2.041, 2.028]], "C–N": [[1.459, 1.486], [1.456, 1.476], [1.454, 1.473], [1.456, 1.469]], "C–C": [[1.527, 1.516], [1.528, 1.524], [1.528, 1.525], [1.526, 1.523]]}, "largest_move_in_the_slab_but_for_H_ang": {"O": 0.35}, "shortest_distance_to_its_periodic_images_ang": 9.26}, "parts_of_the_energy_eV": {"straining_the_slab": 0.37, "straining_the_adsorbate": 0.46, "joining_the_two_in_those_shapes": -2.2}, "rVV10's_term_within_the_whole_eV": -0.8, "bader_charges_e": {"net_on_the_adsorbate's_atoms": 0.18, "at_its_closest_bonds_before_and_after": {"surface H (which had bonds to 1 O)": [0.62, 0.62], "adsorbate N (which had bonds to 2 C and 1 Hf)": [-1.26, -1.25]}}, "dipole_of_the_free_adsorbate_debye": 0.57, "shift_of_the_vacuum_level_on_adsorption_eV": -0.46, "structure": {"about": "In Å, from the slab's nearest atom, with z along the outward normal.", "cell_ang": [[16.904, 0.0, 0.0], [-0.008, 17.164, 0.0], [0.0, 0.0, 35.0]], "adsorbate": ["Hf -0.63 -2.24 2.05", "C 2.09 -2.17 5.25", "C 0.61 -2.29 4.93", "N 0.18 -1.52 3.77", "C 0.24 -0.08 3.94", "C -0.65 0.49 5.03", "H 2.70 -2.48 4.40", "H 2.37 -1.15 5.51", "H 2.35 -2.80 6.10", "H 0.36 -3.34 4.75", "H 0.02 -2.00 5.82", "H 1.28 0.25 4.12", "H -0.03 0.39 2.98", "H -1.68 0.13 4.91", "H -0.31 0.19 6.03", "H -0.66 1.58 5.00", "C 2.51 -0.40 1.39", "C 1.93 -1.30 0.32", "N 0.48 -1.48 0.45", "C -0.09 -2.22 -0.71", "C 0.66 -3.46 -1.16", "H 3.57 -0.24 1.21", "H 2.39 -0.85 2.38", "H 2.02 0.58 1.39", "H 2.15 -0.88 -0.67", "H 2.44 -2.27 0.35", "H -0.21 -1.52 -1.56", "H -1.13 -2.50 -0.46", "H 0.82 -4.15 -0.34", "H 1.63 -3.21 -1.61", "H 0.08 -3.98 -1.92", "C 1.32 -5.55 3.41", "C 1.08 -4.53 2.30", "N -0.33 -4.24 2.02", "C -1.07 -5.43 1.64", "C -2.31 -5.12 0.83", "H 0.79 -5.29 4.33", "H 0.98 -6.54 3.10", "H 2.38 -5.62 3.64", "H 1.59 -4.89 1.40", "H 1.59 -3.59 2.57", "H -1.35 -6.02 2.53", "H -0.42 -6.09 1.04", "H -2.05 -4.66 -0.13", "H -2.87 -6.03 0.63", "H -2.98 -4.42 1.35", "C -3.09 -2.94 3.80", "C -3.62 -2.02 2.71", "N -2.58 -1.52 1.80", "C -2.98 -0.22 1.22", "C -2.78 0.97 2.14", "H -2.57 -3.81 3.40", "H -3.92 -3.32 4.41", "H -2.41 -2.40 4.47", "H -4.40 -2.54 2.13", "H -4.12 -1.17 3.19", "H -4.04 -0.27 0.94", "H -2.43 -0.07 0.29", "H -3.29 1.85 1.74", "H -1.72 1.22 2.26", "H -3.19 0.78 3.13"], "nearest_atoms_of_the_slab": ["H 0.00 0.00 0.00", "H -3.19 -2.16 0.17", "H -1.88 1.92 -0.46", "H -4.02 2.34 -0.38", "O 3.00 0.18 -2.72", "O -0.28 0.91 -0.43", "O -3.61 -2.52 -0.65", "O -0.81 -3.51 -4.20", "O -3.62 -7.02 -1.54", "O 0.95 -1.48 -3.80", "O -4.91 1.93 -0.25", "O -5.10 -0.44 -1.54", "O 2.16 1.88 -0.98", "O -2.44 2.63 -0.82", "O -1.77 -5.85 -3.14", "O 0.62 1.03 -2.99", "O 3.53 -6.70 -0.23", "Si 3.34 1.64 -2.06", "O -1.17 -7.80 -1.47", "Si 0.61 1.73 -1.49", "Si 1.67 -0.01 -3.66", "Si -1.93 -4.70 -4.27", "Si -5.46 1.16 -1.53", "Si -4.26 -1.77 -1.90", "Si -0.26 -2.07 -4.75", "O -3.15 -1.27 -2.98", "O 1.35 -7.38 -1.45", "Si -2.30 -7.23 -2.46"]}}, "orbital_levels_from_the_vacuum_eV": {"about": "A thin slab's edges differ from a thick crystal's, and may be those of either face. An empty level within 1.2 eV of the vacuum is left out.", "r²SCAN+rVV10": {"clean_slab_over_the_whole_zone": {"highest_filled": -8.15, "lowest_empty": -1.93}, "free_adsorbate": {"highest_filled": -4.54}, "with_the_adsorbate_on_the_mesh": {"highest_filled": -5.11, "lowest_empty": -1.47, "shares_of_those_on_the_adsorbate": [0.97, 0.03]}}, "HSE06": {"clean_slab_over_the_whole_zone": {"highest_filled": -9.09, "lowest_empty": -1.75}, "free_adsorbate": {"highest_filled": -5.16}, "with_the_adsorbate_on_the_mesh": {"highest_filled": -5.73, "lowest_empty": -1.28, "shares_of_those_on_the_adsorbate": [0.97, 0.03]}}}, "runs_below": "They are those on the slab with its adsorbate, and any that ran out of memory. The references' had like inputs, and are left out with their warnings. The first steps were stopped after six on purpose, which our DFT code can call a failure.", "run_times": ["relaxations with a learned potential, and not DFT (263 atoms): 114 s on one shared H100.", "search for poses with the learned potential PET-MAD-S 1.6.0 and D3 (263 atoms): 7,576 s on 16 vCPUs (AMD EPYC).", "run in our DFT code that needed more memory, 15 runs: 31 to 103 s each on 8 vCPUs (AMD EPYC).", "r²SCAN+rVV10 first steps from several poses in our DFT code, 4 runs (263 atoms): 448 to 907 s each on 16 vCPUs (AMD EPYC).", "r²SCAN+rVV10 relaxation in our DFT code, 8 runs (263 atoms): 352 to 1,304 s each on 16 vCPUs (AMD EPYC).", "run in our DFT code that needed more memory, 2 runs: 282 to 358 s each on 16 vCPUs (AMD EPYC).", "r²SCAN+rVV10 single point in our DFT code, 2 runs (263 atoms): 268 to 282 s each on 32 vCPUs (AMD EPYC).", "rev-vdW-DF2 and RPBE single points in our DFT code, 2 runs (263 atoms): 130 to 131 s each on 16 vCPUs (AMD EPYC).", "HSE06 single point in our DFT code, 2 runs (263 atoms): 25 to 27 s each on one H200.", "ωB97M-V single point in our DFT code, 2 runs (263 atoms): 93 to 104 s each on one H200."]}